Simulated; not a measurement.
{"material": "amorphous SiO₂/largely crystalline HfO₂ with an oxide layer of 50% Ca and 50% Y", "family": "dipole layers between amorphous silica and largely crystalline hafnia", "design": {"dopant": "Ca", "codopant": "Y", "share": 50}, "added_cations_1e14_per_cm2": {"Ca": 3.63, "Y": 3.63}, "method": "Learned potentials made this structure. NEP89 quenched the two films, and PET-MAD relaxed them, and then, with every mass set to 25 u, melted the middle of the stack at 5000 K, held it at 3200 K for 4.5 ps, cooled it to 1400 K in 9 ps and then to 100 K, and relaxed it. r²SCAN at 500 eV (PAW, Γ point, dipole correction) then relaxed it for up to 12 steps, towards 0.12 eV/Å. Atoms tagged 0 stayed where the potentials put them, and those tagged 2 moved as one body. The undoped stacks' and crystalline oxides' values were calculated beforehand in the DFT code, with the same PAW files. A threshold shift is the vacuum step of a blank, which is the same stack with a layer of HfO₂, less this stack's.", "check_against_measurements": "This method missed its check: for six elements, differences between mean shifts were 0.32 V off, where 0.25 was allowed and predicting no change gives 0.44. That supports a large change's direction, and not its size. The other quantities are unchecked. No measured shift was compared for Ca. Measured with Y alone, in other stacks: −0.14 V for 0.1 nm of its oxide, and −0.22 V for 0.7 nm (Zheng et al., IEEE Transactions on Electron Devices, 2022).", "limits": "There is no silicon channel, gate metal or fixed charge, and the layer was put at the interface by hand. The potentials have no explicit long-range electrostatics. PET-MAD's energies favour large dipoles more than r²SCAN's do, so it probably exaggerates differences between layers. The slab's free faces can set its gap. The melt's height is fixed by an assumed volume for each oxide, which the added thickness mostly repeats.", "note": "This is one small glass. Its step scatters from glass to glass by 0.6 to 1.2 V, depending on the layer, so only the mean of many is a prediction. A state's shares are as the DFT code divides it among the atoms, and another division would give other shares.", "zero_of_the_shifts": "The blank only adds HfO₂ to HfO₂, which should shift nothing, yet its vacuum step lies 0.26 ± 0.05 V from that of the stack with no layer, for an unknown cause. So the zero of these shifts is unsure by about that much, and those from the blank were mostly more negative than the measured ones.", "threshold_shift_of_all_cells_V": {"mean": -0.735, "standard_error": 0.08, "cells": 128, "mean_from_the_stack_with_no_layer": -0.47}, "r2SCAN": {"vacuum_step_hafnia_less_silica_eV": -0.708, "slab_gap_eV": 3.947, "highest_filled_state_shares": {"O": 0.94, "Si": 0.0, "Hf": 0.06, "Y": 0.0, "Ca": 0.0}, "lowest_empty_state_shares": {"O": 0.4, "Si": 0.0, "Hf": 0.59, "Y": 0.0, "Ca": 0.0}, "threshold_shift_V": -0.587, "largest_force_left_eV_per_angstrom": 0.174, "dopants": {"Ca": {"effective_coordination_number": 5.02, "oxygen_bond_angstrom": 2.333, "share_of_its_oxygens_on_Si": 0.55, "share_of_its_oxygens_on_Hf": 0.5}, "Y": {"effective_coordination_number": 5.21, "oxygen_bond_angstrom": 2.264, "share_of_its_oxygens_on_Si": 0.42, "share_of_its_oxygens_on_Hf": 0.68}}, "Si_O_Si_bridges": 43, "oxygens_on_one_Si": 10, "O_O_bonds": 0}, "structure_from_the_learned_potentials": {"cell_angstrom": [10.5, 10.5, 29.0], "elements": "O O Si O O O O Si O O O Si O O O Si O Si Si O O O O O O O Si O Si Si O O O Si O O Si O Si O Si O O O O Si O O Si O Si O O O O Si O O Si O O Si Si O O Si Si O Si Si O O O O Hf O O O O O O O O O Hf Hf O Hf Hf O O Hf O Hf O O O Hf O Hf Hf O O O O O O Hf Hf O O O Hf Hf O O Hf O Hf O O Hf O O O Hf O O O O Hf Hf O Hf O O O Hf O O O O Hf Hf O Y Ca Ca O Ca O Ca O Y O O O O Y O O Y", "tags": "100010011000011001001011001001101010111110011001111100111000010011110011221211122212221211122112112121212221221112121211222212211112221121112121111111111111111111", "positions_angstrom": [[6.463, 9.05, 10.18], [10.329, 9.98, 5.724], [3.38, 1.358, 6.428], [6.757, 5.049, 8.621], [0.899, 9.502, 10.141], [6.169, 8.656, 5.924], [4.841, 9.188, 8.107], [3.657, 7.193, 10.907], [5.098, 7.402, 14.658], [3.032, 5.545, 5.499], [8.821, 7.913, 5.8], [7.364, 7.682, 6.468], [7.902, 3.769, 6.652], [8.258, 7.268, 10.677], [3.219, 2.067, 10.771], [0.332, 0.782, 6.543], [10.494, 8.426, 7.833], [4.168, 2.062, 9.442], [10.331, 9.633, 8.922], [9.469, 2.91, 8.649], [8.998, 4.049, 10.887], [4.723, 3.605, 9.249], [4.514, 6.196, 9.898], [5.088, 0.742, 9.878], [10.488, 4.592, 6.944], [1.016, 7.548, 5.534], [10.206, 3.528, 9.93], [3.54, 8.05, 6.162], [9.413, 3.357, 7.088], [4.263, 6.232, 13.937], [8.193, 10.297, 13.967], [0.295, 0.471, 8.146], [0.612, 2.447, 10.717], [10.304, 8.426, 6.202], [4.06, 6.858, 12.428], [1.853, 0.997, 6.107], [1.236, 8.583, 11.439], [8.139, 7.598, 13.46], [1.678, 1.604, 14.627], [7.644, 4.795, 13.226], [1.968, 2.819, 11.556], [9.912, 2.078, 6.22], [6.963, 6.157, 6.164], [6.04, 4.544, 11.258], [0.726, 4.693, 9.394], [3.625, 4.202, 6.266], [1.872, 6.428, 7.665], [2.02, 7.252, 10.894], [7.772, 8.376, 9.565], [3.978, 8.767, 10.52], [5.537, 4.903, 9.764], [1.898, 9.206, 12.768], [3.558, 1.579, 8.034], [3.666, 2.724, 5.576], [6.319, 2.556, 13.135], [5.055, 9.608, 9.65], [1.976, 2.046, 13.01], [4.324, 0.111, 5.96], [2.386, 6.914, 6.181], [5.187, 4.408, 6.633], [7.48, 7.823, 8.067], [9.002, 7.272, 12.134], [4.714, 9.126, 6.505], [2.556, 3.998, 7.489], [10.216, 8.33, 12.049], [9.059, 4.435, 12.453], [6.191, 4.126, 12.827], [2.209, 4.337, 11.848], [6.7, 4.818, 7.01], [1.29, 4.928, 7.901], [9.809, 5.882, 12.498], [8.835, 9.596, 9.483], [6.575, 5.906, 23.436], [1.325, 8.66, 21.676], [1.353, 0.678, 19.362], [1.316, 5.933, 21.484], [3.069, 9.956, 19.896], [0.561, 7.166, 18.271], [8.307, 5.207, 17.498], [4.828, 8.662, 21.664], [4.827, 0.687, 21.479], [6.575, 0.656, 23.432], [5.051, 4.808, 13.763], [3.072, 5.908, 23.43], [10.077, 9.78, 21.973], [8.323, 1.943, 23.069], [3.171, 4.592, 19.84], [8.324, 7.192, 23.066], [9.973, 8.834, 17.851], [2.933, 0.599, 14.796], [10.485, 5.347, 15.54], [4.825, 1.945, 23.063], [4.823, 3.411, 21.674], [4.639, 0.818, 19.272], [6.595, 5.037, 19.72], [10.074, 8.345, 23.501], [4.554, 9.957, 17.85], [8.494, 0.867, 19.326], [6.572, 8.348, 23.488], [6.573, 9.133, 17.617], [4.824, 7.197, 23.058], [7.349, 7.928, 16.154], [6.572, 3.097, 23.497], [7.954, 2.997, 16.155], [1.32, 3.408, 21.673], [10.072, 5.903, 23.436], [8.33, 8.657, 21.676], [6.734, 3.585, 17.7], [10.07, 4.527, 21.966], [10.071, 3.095, 23.494], [10.076, 4.949, 19.775], [10.372, 1.792, 18.628], [8.375, 5.988, 19.352], [3.071, 4.528, 21.966], [8.455, 10.255, 17.631], [3.078, 8.347, 23.487], [3.171, 8.506, 18.224], [10.078, 0.655, 23.445], [1.471, 6.514, 16.39], [3.046, 6.361, 17.722], [3.072, 3.096, 23.493], [3.078, 9.78, 21.962], [8.33, 0.681, 21.488], [4.826, 5.932, 21.48], [1.311, 4.663, 17.684], [1.323, 1.944, 23.065], [3.079, 0.656, 23.43], [2.886, 1.854, 18.937], [6.139, 10.121, 15.942], [6.62, 10.364, 19.607], [4.676, 5.944, 19.182], [6.574, 4.528, 21.968], [8.321, 3.404, 21.673], [1.321, 7.194, 23.065], [1.326, 9.741, 17.984], [3.005, 7.282, 19.876], [8.322, 5.931, 21.484], [1.596, 5.815, 19.386], [5.413, 2.156, 18.029], [2.504, 8.296, 16.239], [1.32, 0.685, 21.484], [10.193, 7.986, 15.975], [6.581, 9.78, 21.962], [6.686, 9.047, 14.415], [5.329, 7.687, 18.462], [8.408, 1.866, 14.377], [4.411, 1.27, 12.931], [1.298, 4.48, 13.869], [2.795, 6.04, 14.66], [3.27, 3.439, 17.384], [10.018, 9.983, 19.856], [10.254, 9.43, 14.157], [9.763, 3.322, 13.331], [8.56, 6.34, 15.445], [8.362, 7.845, 18.741], [5.144, 4.796, 17.549], [8.024, 2.745, 18.964], [1.843, 2.928, 15.537], [3.414, 9.033, 14.396], [5.182, 9.798, 13.333], [0.156, 1.034, 14.761], [9.976, 3.592, 17.411]]}, "structure_after_r2SCAN": {"cell_angstrom": [10.5, 10.5, 29.0], "elements": "O O Si O O O O Si O O O Si O O O Si O Si Si O O O O O O O Si O Si Si O O O Si O O Si O Si O Si O O O O Si O O Si O Si O O O O Si O O Si O O Si Si O O Si Si O Si Si O O O O Hf O O O O O O O O O Hf Hf O Hf Hf O O Hf O Hf O O O Hf O Hf Hf O O O O O O Hf Hf O O O Hf Hf O O Hf O Hf O O Hf O O O Hf O O O O Hf Hf O Hf O O O Hf O O O O Hf Hf O Y Ca Ca O Ca O Ca O Y O O O O Y O O Y", "tags": "100010011000011001001011001001101010111110011001111100111000010011110011221211122212221211122112112121212221221112121211222212211112221121112121111111111111111111", "positions_angstrom": [[6.491, 9.039, 10.18], [10.329, 9.98, 5.724], [3.38, 1.358, 6.428], [6.757, 5.049, 8.621], [1.02, 9.52, 10.011], [6.169, 8.656, 5.924], [4.841, 9.188, 8.107], [3.763, 7.232, 10.795], [5.362, 7.764, 14.412], [3.032, 5.545, 5.499], [8.821, 7.913, 5.8], [7.364, 7.682, 6.468], [7.902, 3.769, 6.652], [8.341, 7.245, 10.604], [3.288, 2.021, 10.772], [0.332, 0.782, 6.543], [10.494, 8.426, 7.833], [4.208, 2.055, 9.426], [10.331, 9.633, 8.922], [9.469, 2.91, 8.649], [9.06, 4.023, 10.925], [4.723, 3.605, 9.249], [4.57, 6.233, 9.773], [5.195, 0.778, 9.792], [10.488, 4.592, 6.944], [1.016, 7.548, 5.534], [10.227, 3.53, 9.922], [3.54, 8.05, 6.162], [9.413, 3.357, 7.088], [4.549, 6.517, 13.826], [8.487, 10.521, 13.373], [0.295, 0.471, 8.146], [0.7, 2.479, 10.669], [10.304, 8.426, 6.202], [4.292, 6.96, 12.274], [1.853, 0.997, 6.107], [1.382, 8.613, 11.29], [8.321, 7.776, 13.308], [1.781, 1.835, 14.609], [7.782, 5.071, 13.081], [2.062, 2.886, 11.477], [9.912, 2.078, 6.22], [6.963, 6.157, 6.164], [6.032, 4.584, 11.253], [0.71, 4.724, 9.386], [3.625, 4.202, 6.266], [1.872, 6.428, 7.665], [2.132, 7.241, 10.828], [7.798, 8.373, 9.554], [4.007, 8.831, 10.473], [5.547, 4.905, 9.75], [2.031, 9.34, 12.567], [3.558, 1.579, 8.034], [3.666, 2.724, 5.576], [6.515, 2.792, 13.246], [5.111, 9.65, 9.625], [1.994, 2.282, 12.992], [4.324, 0.111, 5.96], [2.386, 6.914, 6.181], [5.187, 4.408, 6.633], [7.48, 7.823, 8.067], [9.158, 7.308, 12.018], [4.714, 9.126, 6.505], [2.556, 3.998, 7.489], [10.375, 8.345, 11.877], [9.188, 4.506, 12.465], [6.361, 4.327, 12.831], [2.42, 4.401, 11.65], [6.7, 4.818, 7.01], [1.29, 4.928, 7.901], [9.991, 5.937, 12.382], [8.852, 9.607, 9.507], [7.208, 6.523, 23.138], [1.958, 9.277, 21.378], [1.947, 1.248, 19.06], [1.95, 6.55, 21.186], [3.699, 10.532, 19.568], [0.986, 7.704, 18.053], [8.926, 5.721, 17.287], [5.462, 9.279, 21.366], [5.461, 1.304, 21.181], [7.209, 1.273, 23.134], [5.256, 5.047, 13.789], [3.706, 6.525, 23.132], [10.711, 10.397, 21.675], [8.956, 2.56, 22.771], [3.777, 5.189, 19.538], [8.957, 7.809, 22.768], [10.566, 9.435, 17.533], [3.101, 0.893, 14.679], [10.894, 5.811, 15.293], [5.458, 2.562, 22.765], [5.457, 4.028, 21.376], [5.236, 1.377, 18.956], [7.241, 5.68, 19.433], [10.708, 8.962, 23.203], [5.173, 10.565, 17.447], [9.097, 1.43, 19.051], [7.206, 8.964, 23.19], [7.16, 9.747, 17.321], [5.458, 7.814, 22.76], [7.624, 8.43, 15.858], [7.206, 3.714, 23.199], [8.421, 3.515, 16.008], [1.954, 4.025, 21.375], [10.705, 6.52, 23.138], [8.964, 9.274, 21.378], [7.32, 4.189, 17.564], [10.703, 5.144, 21.668], [10.705, 3.712, 23.196], [10.708, 5.557, 19.563], [10.94, 2.332, 18.317], [9.054, 6.615, 19.068], [3.705, 5.145, 21.668], [9.044, 10.845, 17.309], [3.711, 8.964, 23.189], [3.777, 9.071, 17.898], [10.711, 1.272, 23.147], [1.882, 6.976, 16.169], [3.561, 6.903, 17.454], [3.706, 3.713, 23.195], [3.711, 10.396, 21.664], [8.964, 1.298, 21.19], [5.459, 6.549, 21.183], [1.824, 5.225, 17.404], [1.956, 2.56, 22.767], [3.712, 1.272, 23.132], [3.473, 2.423, 18.655], [6.989, 10.855, 15.543], [7.21, 10.922, 19.3], [5.276, 6.569, 18.918], [7.208, 5.145, 21.67], [8.954, 4.021, 21.375], [1.955, 7.811, 22.767], [1.924, 10.305, 17.684], [3.587, 7.891, 19.564], [8.955, 6.548, 21.186], [2.169, 6.397, 19.112], [5.943, 2.778, 17.768], [2.926, 8.743, 15.989], [1.954, 1.302, 21.186], [10.592, 8.45, 15.71], [7.215, 10.397, 21.664], [7.011, 9.434, 14.107], [5.865, 8.313, 18.158], [8.444, 1.885, 14.535], [4.568, 1.682, 12.996], [1.518, 4.762, 13.666], [3.065, 6.356, 14.5], [3.851, 4.083, 17.226], [10.635, 10.537, 19.554], [10.506, 9.74, 13.784], [9.87, 3.472, 13.431], [8.969, 6.828, 15.348], [8.871, 8.458, 18.359], [5.734, 5.418, 17.311], [8.546, 3.266, 18.812], [1.867, 3.21, 15.478], [3.63, 9.321, 14.082], [5.392, 10.211, 13.221], [0.321, 1.166, 14.827], [10.6, 4.0, 16.874]]}, "run_times": ["melt and quench of 2 cells with the learned potential PET-MAD, 64 runs (162 atoms): 2,284 to 5,014 s each on 4 vCPUs (AMD EPYC, Intel Xeon).", "r²SCAN relaxation, 128 runs (162 atoms): 101 to 951 s each on 16 vCPUs (AMD EPYC, Intel Xeon).", "HSE06 single point, 4 runs (162 atoms): 421 to 576 s each on 16 vCPUs (AMD EPYC)."]}